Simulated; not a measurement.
{"formula": "RbEuAsS3", "space_group": "P2_1/c", "property": "Bader charges", "method": {"name": "r²SCAN+rVV10, with Bader's analysis of the density", "program": "our DFT code", "known_error": "In our tests on over 100 crystals, our DFT code's and VASP's mean charges of an element differed by 0.01 e in the median, and by about 0.3 e at most, in perchlorates, where our DFT code's match a calculation with all the electrons."}, "notes": ["Sites are numbered by element in the order of the structure's list, and are given only where an element's atoms differ by 0.05 e or more.", "A Bader charge is not an oxidation state: in a salt it's usually smaller, and in an alloy it also counts how the atoms share the space.", "Our own script averages the atoms' charges, and gives any maximum of the density on a bond between two like atoms of a non-metal or metalloid to those atoms.", "The remaining notes are on the crystal's structure and ground state.", "r²SCAN can make the volume of a compound of divalent Eu 5% too small.", "r²SCAN puts europium's filled 4f states too high, so the real gap may be much wider than r²SCAN's.", "r²SCAN+rVV10 can choose the wrong magnetic order, or give one to a crystal that really has none."], "caution": "The crystal's structure or ground state is in some doubt; see the notes after the results.", "structure": {"cell": {"a": 9.066, "b": 8.265, "c": 8.678, "beta": 105.01}, "sites": [["Rb", "4e", 0.0928, 0.0725, 0.2245], ["Eu", "4e", 0.4352, 0.7175, 0.467], ["As", "4e", 0.2742, 0.0499, 0.6455], ["S", "4e", 0.166, 0.6907, 0.072], ["S", "4e", 0.2521, 0.0859, 0.8946], ["S", "4e", 0.4708, 0.0181, 0.2821]], "relaxed_in": "r²SCAN+rVV10", "starting_structure": "a measured one from the Crystallography Open Database"}, "values": {"mean_charges_e": {"Rb": 0.82, "Eu": 1.52, "As": 0.72, "S": -1.02}, "charges_of_unlike_sites_e": {"S1": -1.0, "S2": -1.0, "S3": -1.06}, "mean_basin_volumes_Å3": {"Rb": 26.5, "Eu": 19.9, "As": 20.9, "S": 29.9}}, "ground_state": {"method": "r²SCAN+rVV10", "program": "our DFT code", "energy_above_hull_meV_per_atom": 12, "magnetic_order": "ferromagnetic", "kind_of_order_is_decided_in_this_method": false}, "notes_on_the_results": {"notes": ["The remaining notes are on the crystal's structure and ground state.", "The magnetic order is undecided, since the lowest states are too close to rank with confidence."]}, "run_times": {"this_property": ["Our DFT code, r²SCAN+rVV10 single point with Bader charges (24 atoms, 72 k-points, spin-polarised): 95 s on 16 vCPUs (AMD EPYC)."]}}